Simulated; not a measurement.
{"formula": "Sr3MgPtO6", "space_group": "R-3c", "property": "electric field gradients and quadrupole couplings", "method": {"name": "r²SCAN", "program": "dft", "known_error": "In our tests on 74 crystals, 83 quadrupole couplings of various elements lay typically 10% from the measured ones, and within 25% four times in five, though small ones can be far off."}, "notes": ["The gradients are for atoms at rest. Vzz is the tensor's principal value of largest size. A coupling is the size of eQVzz/h, for the isotope's tabulated quadrupole moment Q (Stone, IAEA, INDC(NDS)-0833, 2021).", "Spin–orbit coupling is left out, which can move the gradients at and beside Pt. In our tests it moved some heavy elements' by next to nothing, and Bi's in Bi₂Se₃ by over half.", "The remaining notes are on the crystal's structure and ground state.", "In our tests on compounds of Rh, Ir, Pd, Pt or Au with oxygen or a halogen, the gap in r²SCAN was typically 30 to 50% narrower than HSE06's, which may itself be too wide."], "structure": {"cell": {"a": 9.636, "c": 11.113}, "sites": [["Sr", "18e", 0.3654, 0, 0.25], ["Mg", "6a", 0, 0, 0.25], ["Pt", "6b", 0, 0, 0], ["O", "36f", 0.0212, 0.1724, 0.3841]], "relaxed_in": "r²SCAN", "starting_structure": "a measured one from the Crystallography Open Database"}, "values": {"sites": {"Sr": {"Vzz_1e21_V_per_m2": 3.91, "asymmetry": 0.15, "isotope": "87Sr", "quadrupole_coupling_size_MHz": 28.9, "highest_NQR_line_MHz": 4.8}, "Mg": {"Vzz_1e21_V_per_m2": -1.17, "asymmetry": 0.0, "Vzz_axis": "along c", "isotope": "25Mg", "quadrupole_coupling_size_MHz": 5.64, "highest_NQR_line_MHz": 1.69}, "Pt": {"Vzz_1e21_V_per_m2": null}, "O": {"Vzz_1e21_V_per_m2": 11.2, "asymmetry": 0.13, "isotope": "17O", "quadrupole_coupling_size_MHz": 6.91, "highest_NQR_line_MHz": 2.06}}}, "ground_state": {"method": "r²SCAN", "program": "dft", "energy_above_hull_meV_per_atom": 0, "magnetic_order": "none"}, "notes_on_the_results": {"notes": ["In 10²¹ V/m², Vzz comes out as +0.21 (asymmetry 0.00) at Pt. That isn't given as a value, since it's what is left of large parts that cancel, on which our codes have disagreed."]}, "run_times": {"this_property": ["r²SCAN single point with electric field gradients (22 atoms, 128 k-points): 22 s on 4 vCPUs (Intel Xeon)."]}}